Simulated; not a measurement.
{"material": "amorphous Al₄₁La₃₀Y₂₁Hf₈ oxide", "nominal_atomic_percent": {"Al": 16.14, "Hf": 3.15, "La": 11.81, "O": 60.63, "Y": 8.27}, "how_its_cells_were_made": "The learned potential PET-MAD-S 1.6 cooled 6 melts of about 100 atoms (starting temperature 3600 to 4300 K) at 80 to 95 K/ps, with its pressure corrected to DFT's, to 45% of their starting temperature, and then to 300 K in a few ps. VASP, in r²SCAN+rVV10 without spin, then relaxed each glass's atoms and volume at 0 K. Springs kept the hot anions from pairing. So fast a quench leaves more disorder than a real glass has, and the composition may really crystallise or unmix.", "cell": "Number 6 of 6. One cell's values scatter about the glass's.", "atoms_in_the_cell": {"Al": 16, "Hf": 4, "La": 12, "O": 62, "Y": 8}, "structure": {"method": "A learned potential's quench, last relaxed in r²SCAN+rVV10 by our DFT code.", "cubic_cell_side_angstrom": 11.239, "positions_angstrom": {"Al": [[0.66, 2.49, 8.86], [3.52, 7.83, 2.86], [2.45, 5.01, 3.54], [9.34, 1.33, 6.32], [9.57, 0.3, 2.28], [4.51, 10.94, 7.5], [5.26, 5.26, 4.98], [10.86, 5.7, 2.79], [3.41, 3.24, 10.09], [10.31, 8.64, 9.05], [0.8, 7.38, 6.77], [2.36, 1.83, 6.89], [6.17, 7.66, 0.85], [5.53, 8.68, 9.45], [7.71, 5.83, 2.56], [6.68, 1.0, 1.95]], "Hf": [[9.01, 3.72, 8.67], [8.04, 9.65, 7.51], [0.69, 10.63, 6.82], [4.05, 2.46, 1.73]], "La": [[7.09, 10.7, 4.57], [4.23, 10.45, 0.72], [7.36, 0.54, 10.0], [7.67, 6.34, 6.98], [8.86, 9.12, 0.69], [2.27, 8.86, 9.3], [0.31, 5.77, 10.26], [9.92, 8.34, 4.6], [9.58, 3.29, 0.83], [6.24, 2.46, 7.37], [7.67, 3.3, 4.14], [3.33, 4.84, 7.43]], "O": [[4.1, 8.32, 4.39], [9.18, 7.99, 7.82], [2.6, 4.89, 9.88], [8.79, 9.91, 9.43], [1.9, 3.31, 6.0], [8.86, 4.31, 6.61], [2.9, 0.8, 2.42], [4.61, 8.03, 1.5], [2.78, 6.3, 2.4], [2.05, 10.25, 11.2], [10.39, 2.27, 5.22], [0.01, 2.19, 10.45], [4.97, 10.29, 5.87], [0.39, 7.42, 8.49], [10.91, 1.61, 2.29], [1.88, 7.37, 11.14], [7.23, 4.67, 8.57], [9.71, 10.8, 6.4], [4.21, 7.55, 9.49], [7.79, 8.73, 5.65], [0.72, 1.28, 7.57], [10.94, 7.47, 2.67], [2.54, 9.29, 2.6], [10.86, 6.46, 5.9], [2.4, 2.71, 8.61], [2.5, 6.98, 6.99], [8.9, 1.81, 7.98], [1.9, 0.6, 5.34], [10.49, 8.11, 10.75], [9.08, 10.11, 3.27], [6.53, 5.64, 3.86], [5.92, 6.28, 11.13], [0.71, 4.77, 3.89], [5.76, 2.35, 2.79], [4.91, 3.42, 9.13], [9.22, 5.45, 3.44], [7.57, 7.44, 1.87], [4.62, 10.23, 9.21], [6.39, 9.05, 10.98], [9.44, 4.86, 10.26], [2.73, 3.41, 2.88], [5.7, 10.85, 2.74], [5.64, 1.14, 0.48], [8.2, 0.17, 0.9], [5.36, 6.21, 6.48], [7.99, 2.69, 10.29], [6.43, 8.41, 7.98], [10.76, 10.49, 1.27], [5.79, 3.71, 5.6], [7.7, 1.48, 5.62], [8.2, 1.41, 2.9], [6.61, 11.18, 7.74], [11.11, 4.95, 1.25], [2.96, 1.92, 11.22], [4.38, 4.0, 0.44], [11.1, 3.96, 8.24], [0.64, 8.88, 5.81], [3.55, 5.28, 4.84], [4.08, 1.36, 7.09], [7.6, 4.41, 1.52], [2.76, 10.11, 7.27], [0.2, 9.96, 8.58]], "Y": [[1.08, 0.85, 0.61], [1.12, 2.19, 3.95], [3.45, 10.6, 4.17], [10.98, 4.31, 5.99], [0.89, 8.7, 1.26], [6.44, 4.27, 10.7], [4.36, 8.14, 6.45], [3.67, 6.17, 0.11]]}}, "density": {"method": "The volume that VASP's r²SCAN+rVV10 gave after the learned potential's quench.", "known_error": "It was 4% from the measured density (root mean square) in 45 oxide glasses and dense films.", "g_per_cm3": 5.28}, "thermal_conductivity": {"method": "Calculated by the harmonic theory of Allen and Feldman, in r²SCAN+rVV10 without spin, by our plane-wave PAW DFT code. That relaxed the cell's atoms again at its volume, to 0.003 eV/Å, and found its force constants by perturbation theory, at 500 eV and Γ. They were interpolated to 4×4×4 wavevectors, with the long-ranged forces of the Born charges. A mode's diffusivity sums its couplings to the others by the heat flux, and we gave that sum's delta function a Gaussian's standard deviation of 1.1 meV, which is four spacings of the lower half of the modes. The modes have Bose–Einstein statistics, and the structure is frozen at every temperature. Anharmonicity, the long free paths of sound waves, any electrons' heat and a film's interfaces are left out.", "known_error": "It usually reads low, and it failed its check on films. For about 55 bulk oxide glasses at room temperature, it gave a median 0.8 of the measured value, and 0.65 to 1.1 for eight in ten. About a quarter of those were measured as diffusivities, which we multiplied by our own heat capacities. For 19 oxide and nitride films the median was 0.8 too, but that range was 0.5 to 1.6, and it predicted the changes between one laboratory's films no better than assuming none. In–Zn and In–Ga–Zn oxides read 0.45 to 0.75, and no oxide of Hf or Zr could be checked. Other temperatures are nearly unchecked, and the cold values can be much lower still, as Si₃N₄'s was at 100 K.", "at_300_k_w_per_m_k": 0.784, "along_x_y_and_z_at_300_k_w_per_m_k": [0.883, 0.748, 0.72], "by_temperature_w_per_m_k": {"100 K": 0.39, "150 K": 0.541, "200 K": 0.651, "250 K": 0.729, "300 K": 0.784, "400 K": 0.852, "500 K": 0.89, "600 K": 0.912}}, "dielectric_response": {"method": "Perturbation theory in r²SCAN+rVV10 by our DFT code, on a shifted 2×2×2 mesh, with the ions' part from the harmonic modes at Γ. One soft mode can dominate that part in a cell.", "known_error": "These weren't themselves checked against measurements. In 356 oxide cells both constants were a median 2% above those of a method in VASP, whose static constant erred by about 25% against measured oxides. That one was 1.6 to 1.8 times too high for five of nine films with much La or Zr, and only 0.4 to 0.6 of the four highest measured constants, those of Nb₂O₅, SrTa₂O₆, LaLuO₃ and a bismuth borate.", "electronic_dielectric_constant": 3.61, "static_dielectric_constant": 18.2, "mean_born_charges_e": {"Al": 2.73, "Hf": 4.56, "La": 4.02, "O": -2.26, "Y": 3.7}}, "run_times": ["r²SCAN+rVV10 relaxation, perturbation theory with a field and Allen–Feldman sums in our DFT code (102 atoms): 666 s on 16 vCPUs (AMD EPYC)."]}